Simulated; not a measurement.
{"formula": "Ca2Pd2Sn", "space_group": "Fdd2", "property": "Mössbauer parameters", "of": {"nucleus": "119Sn"}, "method": {"name": "r²SCAN", "program": "dft", "known_error": "In our tests its isomer shifts missed 27 measured ones by 0.12 mm/s on average, and its splittings were typically a quarter off, and too large for tin(II)."}, "notes": ["The parameters are for atoms at rest. Velocities are for the γ ray of 23.87 keV. The splitting has the sign of eQVzz, for the excited level's tabulated quadrupole moment Q of −132 mb (Stone, IAEA, INDC(NDS)-0833, 2021).", "The isomer shift is against CaSnO₃ or SnO₂, from the density at the nucleus by a straight line that is fitted to the measured shifts of 27 sites. How well it ranks similar crystals hasn't been tested.", "Spin–orbit coupling is left out, which can move the gradients at and beside Sn. In our tests it moved some heavy elements' by next to nothing, and Bi's in Bi₂Se₃ by over half.", "Where the asymmetry is near 1, the signs and Vzz's axis say little."], "structure": {"cell": {"a": 10.145, "b": 16.155, "c": 5.66}, "sites": [["Ca", "16b", 0.0812, 0.2017, 0], ["Pd", "16b", 0.0825, 0.1248, 0.5104], ["Sn", "8a", 0, 0, 0.2397]], "relaxed_in": "r²SCAN", "starting_structure": "a guess, made by putting other elements into another crystal's structure, and relaxing or resizing it with learned potentials"}, "values": {"sites": {"Sn": {"isomer_shift_mm_per_s": 1.68, "quadrupole_splitting_mm_per_s": -0.25, "Vzz_1e21_V_per_m2": 2.73, "asymmetry": 0.85, "Vzz_axis": "along c"}}}, "ground_state": {"method": "r²SCAN", "program": "dft", "energy_above_hull_meV_per_atom": 0, "magnetic_order": "none"}, "notes_on_the_results": {"notes": ["By Löwdin's projections, Sn's valence shell holds 1.39 s and 3.28 p electrons, of which the p orbital along the axis of Vzz holds 1.12 electrons, and the two across it 1.08 each on average. These counts move charge from anions to cations, so they compare only between sites with like neighbours, and to about 0.03 electron. In our tests an imbalance of under 0.2 electron followed the gradient poorly. In a few test crystals an s electron was worth about +3.6 mm/s of shift, and a p electron −0.4."]}, "run_times": {"this_property": ["r²SCAN single point with electric field gradients, 2 runs (10 atoms): 23 s (768 k-points) and 45 s (2,025 k-points) on 16 vCPUs (AMD EPYC).", "r²SCAN single point (10 atoms, 405 k-points): 59 s on 4 vCPUs (AMD EPYC).", "Together these used 22 vCPU-minutes."]}}